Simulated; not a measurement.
{"formula": "PtCu5Zn6", "space_group": "Immm", "property": "Bader charges", "method": {"name": "r²SCAN, with Bader's analysis of the density", "program": "our DFT code", "known_error": "In our tests on over 100 crystals, our DFT code's and VASP's mean charges of an element differed by 0.01 e in the median, and by about 0.3 e at most, in perchlorates, where our DFT code's match a calculation with all the electrons."}, "notes": ["Sites are numbered by element in the order of the structure's list, and are given only where an element's atoms differ by 0.05 e or more.", "A Bader charge is not an oxidation state: in a salt it's usually smaller, and in an alloy it also counts how the atoms share the space.", "Our own script averages the atoms' charges, and gives any maximum of the density on a bond between two like atoms of a non-metal or metalloid to those atoms.", "Electrons between the atoms, as in an electride, count as an atom's unless the density has a maximum there.", "The values leave out spin–orbit coupling."], "values": {"mean_charges_e": {"Pt": -1.01, "Cu": -0.11, "Zn": 0.26}, "charges_of_unlike_sites_e": {"Cu1": -0.13, "Cu2": -0.19, "Cu3": -0.03, "Zn1": 0.33, "Zn2": 0.23}, "mean_basin_volumes_Å3": {"Pt": 19.3, "Cu": 12.6, "Zn": 11.9}}, "structure": {"cell": {"a": 3.944, "b": 6.559, "c": 11.874}, "sites": [["Pt", "2a", 0, 0, 0], ["Cu", "2d", 0.5, 0, 0.5], ["Cu", "4i", 0, 0, 0.3294], ["Cu", "4j", 0.5, 0, 0.1676], ["Zn", "4h", 0, 0.2397, 0.5], ["Zn", "8l", 0, 0.2552, 0.1682]], "relaxed_in": "r²SCAN", "starting_structure": "a calculated one from the Alexandria database"}, "ground_state": {"method": "r²SCAN", "program": "our DFT code", "energy_above_hull_meV_per_atom": 14, "magnetic_order": "none"}, "run_times": {"this_property": ["Our DFT code, r²SCAN single point with Bader charges (12 atoms, 540 k-points): 47 s on 4 vCPUs (AMD EPYC)."]}}